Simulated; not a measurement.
{"formula": "ZrFe4As2", "space_group": "P4_2/mnm", "property": "electric field gradients and quadrupole couplings", "method": {"name": "r²SCAN", "program": "dft", "known_error": "In our tests on 74 crystals, none a known magnet or with a U, 83 quadrupole couplings lay typically 10% from the measured ones, but small ones can be far off, and in four salts with nearly degenerate d orbitals Fe's Mössbauer splittings were mostly 1.6 to 3 times too large."}, "notes": ["The gradients are for atoms at rest. Vzz is the tensor's principal value of largest size. A coupling is the size of eQVzz/h, for the isotope's tabulated quadrupole moment Q (Stone, IAEA, INDC(NDS)-0833, 2021).", "The gradients are those of the magnetic state, whose order, uneven filling of the orbitals or slight distortion can give a site a gradient or an asymmetry that the structure's symmetry forbids. Where it makes a site's atoms differ, the largest is given. An NQR line leaves out the hyperfine field of that order, which would split it.", "The remaining notes are on the crystal's structure and ground state.", "r²SCAN puts the magnetic metals Cr, Fe and Co too low in energy beside many of their compounds, so one that has been made can seem unstable, most of all where that element is among its competing phases.", "r²SCAN can give a metal moments that are too large, or that the real one lacks, and can choose the wrong order."], "caution": "Some of these results are doubtful; see the notes after them.", "structure": {"cell": {"a": 7.187, "c": 3.824}, "sites": [["Zr", "2a", 0, 0, 0], ["Fe", "8i", 0.1499, 0.5935, 0], ["As", "4f", 0.2906, 0.2906, 0]], "relaxed_in": "r²SCAN", "starting_structure": "a calculated one, made by putting other elements into a structure from the Materials Project or the Crystallography Open Database and relaxing it with the learned potential PET-OMat"}, "values": {"sites": {"Zr": {"Vzz_1e21_V_per_m2": -1.18, "asymmetry": 0.92, "isotope": "91Zr", "quadrupole_coupling_size_MHz": 5.01, "highest_NQR_line_MHz": 1.34}, "Fe": {"Vzz_1e21_V_per_m2": 2.57, "asymmetry": 0.76}, "As": {"Vzz_1e21_V_per_m2": -1.81, "asymmetry": 0.79, "Vzz_axis": "along c", "isotope": "75As", "quadrupole_coupling_size_MHz": 13.6, "highest_NQR_line_MHz": 7.46}}}, "ground_state": {"method": "r²SCAN", "program": "dft", "energy_above_hull_meV_per_atom": 71, "magnetic_order": "ferromagnetic"}, "notes_on_the_results": {"notes": ["By Löwdin's projections, As's p orbital along the axis of Vzz holds 1.35 electrons, and the two across it 1.34 each on average. These counts move charge from anions to cations, so they compare only between sites with like neighbours, and to about 0.03 electron. In our tests an imbalance of under 0.2 electron followed the gradient poorly.", "At Zr and Fe, a coarser mesh of k-points may change the gradient by up to a quarter, or by 0.04 × 10²¹ V/m² where it is small.", "Where the asymmetry is near 1, Vzz's sign and axis say little."]}, "run_times": {"this_property": ["r²SCAN single point with electric field gradients, 2 runs (14 atoms, spin-polarised): 64 s (448 k-points) and 2.1 min (980 k-points) on 16 vCPUs (Intel Xeon).", "r²SCAN single point (14 atoms, 448 k-points, spin-polarised): 64 s on 16 vCPUs (Intel Xeon).", "Together these used 68 vCPU-minutes."]}}